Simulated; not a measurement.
{"formula": "WMo2Te6", "space_group": "P-6m2", "property": "spin–orbit splittings at the band edges", "method": {"name": "r²SCAN with spin–orbit coupling", "program": "The DFT code for the states' shares on the atoms", "known_error": "In our tests on 11 semiconductors with no atom heavier than tellurium, r²SCAN's split-off energies were typically 5% under the measured ones (in Carrier and Wei, arXiv:cond-mat/0403409), while its gaps are usually too narrow, and its spin splittings have had only one test against measurement (Sakano et al., arXiv:1205.3005)."}, "notes": ["The bands, and so the gap, were made self-consistent with spin–orbit coupling, with no atom moved.", "Coordinates of k are in the reciprocal axes of the conventional cell.", "The remaining notes are on the crystal's structure and ground state.", "Without spin–orbit coupling, a narrow gap in r²SCAN+rVV10 of a compound of Sb, Te, Hg or Tl can be too wide as well as too narrow.", "With spin–orbit coupling a gap in r²SCAN+rVV10 is usually too narrow, so it needn't be nearer the real one than the gap without."], "structure": {"cell": {"a": 3.539, "c": 22.032}, "sites": [["W", "1a", 0, 0, 0], ["Mo", "2h", "1/3", "2/3", 0.3223], ["Te", "2g", 0, 0, 0.2408], ["Te", "2g", 0, 0, 0.4037], ["Te", "2h", "1/3", "2/3", 0.0817]], "relaxed_in": "r²SCAN+rVV10", "starting_structure": "a calculated one from the Alexandria database"}, "values": {"r²SCAN_gap_without_the_coupling_eV": 0.96, "r²SCAN_gap_with_the_coupling_eV": 0.7, "valence_top_at": "H", "conduction_bottom_at": "near k = (0.19, 0.19, 0)", "valence_split_off_energy_eV": null, "valence_spin_splitting_meV": 530, "conduction_spin_splitting_meV": 46}, "ground_state": {"method": "r²SCAN+rVV10", "program": "dft", "energy_above_hull_meV_per_atom": 22, "magnetic_order": "none"}, "notes_on_the_results": {"notes": ["Without the coupling, the conduction edge isn't a threefold level that lies clear of the other bands, so it gets no split-off energy.", "Spins at the valence edge: the band's two branches lie 529 meV apart, with their spins along [0 0 1]. The second branch is taken as the nearest level with an opposed spin that has over half in common with the edge (here 94%). That is the sum, over the atoms, of the smaller of the two states' shares on each, from a further run that projected them on atomic orbitals. A nearer level with an opposed spin lies 259 meV lower than the edge, but has only 13% in common with it by their shares on the atoms, and so is taken as another band's. The splitting includes any repulsion from that band. The edge is a valley away from the k-points at which time reversal makes them meet, so it has no linear coefficient.", "Spins at the conduction edge: the band's two branches lie 46 meV apart, with their spins along [0 0 1]. The edge is a valley away from the k-points at which time reversal makes them meet, so it has no linear coefficient."]}, "run_times": {"this_property": ["r²SCAN single point, 2 runs (9 atoms): 9 s (49 k-points) and 21 s (242 k-points) on 4 vCPUs (AMD EPYC).", "r²SCAN single point with band energies, 2 runs (9 atoms, 162 k-points): 23 s (bands at 21 k-points) and 40 s (bands at 75 k-points) on 4 vCPUs (AMD EPYC).", "r²SCAN+SOC single point with band energies (9 atoms, 128 k-points, with a search for the band edges over many further k-points): 44 s on 16 vCPUs (AMD EPYC).", "r²SCAN+SOC single point with band energies (9 atoms, 128 k-points, bands at 3 k-points): 2.6 min on 4 vCPUs (Intel Xeon).", "Together these used 28 vCPU-minutes."]}}